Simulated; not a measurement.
{"formula": "Nd2CuO4", "space_group": "Cmce", "property": "magnetic ground state among collinear orders", "method": {"name": "r²SCAN", "program": "our DFT code", "known_error": "On insulators without a U in our tests, it told rightly whether a magnet has a net moment or is an antiferromagnet in 124 of 135, missed measured ordered moments by 0.4 μB on average, and gave an order to 9 of 22 that really have none. Its competing phases and elements may have used one too. Put on one zero, their energies agreed within 0.13 meV per atom in nine of ten, but about one magnetic run in fifty ended in another state."}, "notes": ["The moments are spins alone, and a site's is that within a sphere whose radius is about 0.4 of its atom's shortest bond.", "A real form can lie above another if it is made at high pressure or temperature. DFT can also misrank two forms, as r²SCAN puts rutile above anatase, and hcp Co above bcc.", "Nd is calculated as trivalent, with its 4f electrons held in the core, so their moment and levels are left out. Its PAW file is pslibrary's, regenerated with an added f projector that was set by agreement with VASP."], "caution": "Some of these results are doubtful; see the notes after them.", "structure": {"cell": {"a": 5.225, "b": 12.812, "c": 5.473}, "sites": [["Nd", "8f", 0, 0.1385, 0.4849], ["Cu", "4a", 0, 0, 0], ["O", "8e", 0.25, 0.4856, 0.25], ["O", "8f", 0, 0.1854, 0.0636]], "relaxed_in": "r²SCAN", "starting_structure": "a calculated one from the Materials Project"}, "values": {"magnetic_order_without_4f_moments": "antiferromagnetic", "kind_of_order_is_decided_in_this_method": true, "net_moment_without_4f_moments_μB_per_formula_unit": 0.0, "site_moments_without_4f_moments_μB": {"Cu": [0.51, -0.51]}, "list_of_orders": [{"order": "spins opposed in all of the Cu–Cu pairs at 3.78 Å and all at 6.92 Å", "energy_meV_per_magnetic_atom": -104}, {"order": "the ground state's order (spins opposed in all of the Cu–Cu pairs at 3.78 Å and none at 6.92 Å)", "energy_meV_per_magnetic_atom": -104}, {"order": "spins opposed in half of the Cu–Cu pairs at 3.78 Å and half at 6.92 Å", "energy_meV_per_magnetic_atom": -38}, {"order": "spins opposed in half of the Cu–Cu pairs at 3.78 Å and all at 6.92 Å", "energy_meV_per_magnetic_atom": -34}, {"order": "parallel spins (0.1 μB on Cu)", "energy_meV_per_magnetic_atom": 0}]}, "ground_state": {"method": "r²SCAN", "program": "our DFT code", "energy_above_hull_meV_per_atom": 48}, "notes_on_the_results": {"notes": ["By their coarse meshes of k-points, the list's energies can be several meV off.", "The crystal lies 48 meV per atom above another structure of this formula, a measured one (COD 2101454) in space group I4/mmm.", "Spins are opposed in all of the Cu–Cu pairs at 3.78 Å and in none at 5.23 Å. The spins form alternating (001) layers, 2.7 Å apart. The pairs that O bridges at over 140° are Cu–O–Cu at 3.78 Å (169°), all opposed.", "This is the lowest state found from 11 collinear starts. The list's distances and energies, per Cu, are from rougher runs with fewer k-points, on the structure relaxed from parallel spins. With the two compared states relaxed and with the full k-points, this state lies 101 meV per Cu below the state without moments. The list leaves out further states, from −34 up. In the list, the state at 0 is a metal.", "Without a U, the gap in r²SCAN of a compound with moments on an open d shell can be several times too narrow."]}}